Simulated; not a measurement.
{"formula": "Li2YScPd2Sn2", "space_group": "P-4m2", "property": "spin–orbit splittings at the band edges", "method": {"name": "r²SCAN with spin–orbit coupling", "program": "dft", "known_error": "In our tests on 11 semiconductors with no atom heavier than tellurium, r²SCAN's split-off energies were typically 5% under the measured ones (in Carrier and Wei, arXiv:cond-mat/0403409), while its gaps are usually too narrow, and its spin splittings have had only one test against measurement (Sakano et al., arXiv:1205.3005)."}, "notes": ["The bands, and so the gap, were made self-consistent with spin–orbit coupling, with no atom moved.", "Coordinates of k are in the reciprocal axes of the conventional cell.", "The remaining notes are on the crystal's structure and ground state.", "In an intermetallic compound, boride, carbide or silicide of a transition metal, the gap in r²SCAN can be too wide as well as too narrow."], "structure": {"cell": {"a": 4.67, "c": 6.621}, "sites": [["Li", "2g", 0, 0.5, 0.2647], ["Y", "1a", 0, 0, 0], ["Sc", "1c", 0.5, 0.5, 0.5], ["Pd", "2g", 0, 0.5, 0.7363], ["Sn", "1b", 0.5, 0.5, 0], ["Sn", "1d", 0, 0, 0.5]], "relaxed_in": "r²SCAN", "starting_structure": "a calculated one from the Open Quantum Materials Database"}, "values": {"r²SCAN_gap_without_the_coupling_eV": 0.33, "r²SCAN_gap_with_the_coupling_eV": 0.33, "valence_top_at": "near k = (0.23, 0, 0)", "conduction_bottom_at": "Z", "valence_spin_splitting_meV": 7, "conduction_spin_splitting_meV": 0, "conduction_spin_splitting_coefficient_α_eV_Å": 0.17}, "ground_state": {"method": "r²SCAN", "program": "dft", "energy_above_hull_meV_per_atom": 6, "magnetic_order": "none"}, "notes_on_the_results": {"notes": ["Without the coupling, neither edge is a threefold level that lies clear of the other bands, so no split-off energy is given.", "Spins at the valence edge: the band's two branches lie 6.8 meV apart. The edge is a valley away from the k-points at which time reversal makes them meet, so it has no linear coefficient.", "Spins at the conduction edge: the band's two branches lie within 1 meV of each other. Near Z they part by 2αk, with a linear coefficient α of 0.17 eV Å across [0 0 1] and next to nothing along it. The spins turn the opposite way to k as k goes round the point, in Dresselhaus's pattern. Their component along any one axis makes up at most 50% of their squared length, with each direction of k weighted by its splitting squared. Rashba's pattern makes up 0% of the spins' squared length, with the same weights."]}, "run_times": {"this_property": ["r²SCAN+SOC single point with band energies (8 atoms, 96 k-points, with a search for the band edges over many further k-points): 24 s on 16 vCPUs (Intel Xeon)."]}}